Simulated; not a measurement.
{"formula": "AgF", "space_group": "Fm-3m", "property": "relaxed structure and ground state", "method": {"name": "vdW-DF-cx", "program": "VASP 6.6.1", "in_general": "The crystal is relaxed with density functional theory in VASP, a plane-wave PAW code, using vdW-DF-cx, a nonlocal van der Waals functional, with spin. DFT starts from a learned potential's guess (PET-MAD or PET-OMat) where that lies near the starting structure, and from the starting structure too where the guess goes far. A few collinear magnetic orders are tried wherever a moment survives, and the relaxation keeps the starting symmetry unless such an order lowers it. All this is at 0 K, for perfectly ordered crystals, without zero-point energy, spin–orbit coupling or a Hubbard U. VASP gives the energies, forces and stresses, and our own optimiser moves the atoms and the cell, with the stress corrected for the finite cutoff."}, "values": {"volume_Å3_per_atom": 14.82, "density_g_per_cm3": 7.11, "formation_energy_eV_per_atom": -0.887, "band_gap_eV": 0.0, "magnetic_order": "none"}, "structure": {"cell": {"a": 4.913}, "sites": [["Ag", "4a", 0, 0, 0], ["F", "4b", 0.5, 0.5, 0.5]], "relaxed_in": "vdW-DF-cx", "starting_structure": "a measured one from the Crystallography Open Database", "before_relaxation": {"space_group": "Fm-3m", "cell": {"a": 4.92}, "sites": [["Ag", "4a", 0, 0, 0], ["F", "4b", 0.5, 0.5, 0.5]]}}, "measured": ["Measured at an unlisted temperature: a = 4.920 Å (Wyckoff, Crystal Structures, volume 1, 1963; COD 9008598). The relaxed volume is 0.4% smaller."], "notes_on_the_results": {"notes": ["Relaxed AgF: space group Fm-3m, 2 atoms in the primitive cell, 14.82 Å³ per atom, 7.11 g/cm³", "Neighbours: Ag has 6 F at 2.46 Å [AgF₆ octahedron]. F has 6 Ag at 2.46 Å. The shortest Ag–Ag distance is 3.47 Å.", "Formation energy: −0.887 eV per atom, from fcc Ag (space group Fm-3m) and F₂ molecules.", "Magnetism: no moments. No lower state came from starting with parallel or opposed spins.", "Band gap (vdW-DF-cx): none, as the valence and conduction bands overlap, by at least 0.56 eV. The density of states at the Fermi level, averaged over about 0.1 eV, is 0.25 per eV per atom."]}, "run_times": {"this_calculation": ["VASP, vdW-DF-cx single point, 6 runs (light settings): from 13 s (2 atoms, 432 k-points) to 38 s (4 atoms, 256 k-points, spin-polarised) on 16 vCPUs (AMD EPYC), summing to 2.5 min.", "The learned potential PET-OMat, finite-difference Hessian to precondition DFT's relaxation, 2 runs (2 atoms): 9 to 13 s each on 4 vCPUs (AMD EPYC).", "VASP, vdW-DF-cx relaxation, 2 runs (2 atoms, 3 steps): 37 s (12×12×12 k-mesh) and 51 s (15×15×15 k-mesh) on 16 vCPUs (AMD EPYC).", "VASP, vdW-DF-cx single point with band energies (2 atoms, 11×11×11 k-mesh, bands at 543 k-points): 38 s on 16 vCPUs (AMD EPYC).", "Together these used 75 vCPU-minutes."]}}